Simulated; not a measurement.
{"material": "monolayer antimonene on NiSi₂(110)", "family": "contacts to monolayer semiconductors", "design": {"channel": "antimonene", "contact": "NiSi2", "face": "(110)"}, "system": "monolayer antimonene on NiSi₂(110)", "channel": "antimonene", "contact": "NiSi₂", "contact_structure": "fluorite", "contact_face": "(110)", "method": "One unstrained sheet on a slab of the contact, relaxed in r²SCAN+rVV10 by our DFT code, with 0.1 eV of Gaussian smearing, from a structure that the learned potential PET-MAD had chosen and relaxed. The free sheet's HSE06 band edges, with spin–orbit shifts from r²SCAN in VASP, are placed by the electrostatic potential at the sheet's innermost atoms. The values are the cells' weighted mean.", "check_against_measurements": {"summary": "Against published spectra of 18 monolayers on clean conductors (such as those of Bruix et al.), hole barriers were 0.20 eV off (root mean square, and 0.64 at worst), and the change from one channel to another 0.13 eV off, while three monolayer transistors' electron barriers (Xing et al. and Liu et al.) were 0.16 to 0.63 eV under the calculated ones. The change from one contact to another is much less sure: in those spectra it was 0.23 eV off, no better than predicting no change (0.20), and in devices, mostly of thicker flakes that were calculated as one sheet, it was 0.34 eV off against 0.42, a gain that rests on one laboratory's series, with only 5 of 14 large calculated changes measured at half their size or more. One more measured contact gave no result, as its relaxation didn't settle. A later comparison, with one spectrum each of MoSSe, WSSe, PtTe₂, phosphorene, arsenene and PbI₂ (such as that of Sakano et al.), was worse: their hole barriers were 0.38 eV off (0.73 for phosphorene), and a change of channel 0.41 eV, against 0.73 for predicting none. Beyond those, only the dichalcogenides of Mo and W, PtSe₂, InSe and GaSe were compared. The other properties, the metallic compounds and most of the other contacts weren't.", "properties": {"electron barrier": {"bar": "missed, with an error of 0.23 eV in a change of contact in spectra, against 0.20 for predicting no change, though it met the bar in devices and, over all the spectra, for a change of channel", "least_change_taken_as_resolved": "0.45 eV"}, "hole barrier": {"bar": "missed, with an error of 0.23 eV in a change of contact in spectra, against 0.20 for predicting no change, though it met the bar in devices and, over all the spectra, for a change of channel", "least_change_taken_as_resolved": "0.45 eV"}}, "failed": {"a barrier's change between two contacts, against spectra": "an error in a change of 0.23 eV, against a bar of 0.40 and 0.20 for predicting no change, though it beat that against devices"}}, "limits": "This is an ideal, clean and static contact to an undoped sheet, unlike a metal that is evaporated straight onto one. The free sheet's edges are moved rigidly, which leaves out the contact's screening of the gap and the mixing of their states. Barriers read from transistors can be far lower. Only pure Fe, Co and Ni have spin, and no charge density wave is looked for, though a contact's free top layer can relax into one. The sheet can shift one thin slab's work function by up to about 0.3 eV.", "caution": "Some of these results are doubtful; see the notes after them.", "definitions": "The electron barrier is the sheet's conduction edge less the Fermi level, and the hole barrier the Fermi level less its valence edge. The spacing is between the two facing planes of atoms. The work of separation parts the two without letting either relax.", "free_sheet": {"structure": "buckled honeycomb", "lattice_A": [4.071, 4.071], "ionisation_energy_eV": 4.9, "electron_affinity_eV": 3.431}, "values": {"electron_barrier_eV": 0.725, "hole_barrier_eV": 0.745, "work_function_of_slab_underside_eV": 4.857, "vacuum_level_change_on_adding_sheet_eV": -0.634, "rigid_work_of_separation_J_per_m2": 0.572, "spacing_between_outer_planes_A": 2.699}, "cells": [{"contact_thickness": "5 planes", "contact_strains": [0.0018, -0.0185], "area_A2": 200.9, "weight": 0.5, "values": {"electron_barrier_eV": 0.743, "hole_barrier_eV": 0.727, "work_function_of_slab_underside_eV": 4.922, "vacuum_level_change_on_adding_sheet_eV": -0.683, "rigid_work_of_separation_J_per_m2": 0.567, "spacing_between_outer_planes_A": 2.673}, "largest_force_eV_per_A": 0.018, "structure_from_learned_potential": {"cell_A": [[-2.035, 10.576, 0.0], [-18.318, -3.525, 0.0], [0.0, 0.0, 26.496]], "symbols": ["Sb", "Sb", "Sb", "Sb", "Sb", "Sb", "Sb", "Sb", "Sb", "Sb", "Sb", "Sb", "Sb", "Sb", "Sb", "Sb", "Sb", "Sb", "Sb", "Sb", "Sb", "Sb", "Sb", "Sb", "Sb", "Sb", "Sb", "Sb", "Si", "Si", "Si", "Si", "Si", "Si", "Si", "Si", "Si", "Si", "Si", "Si", "Si", "Si", "Si", "Si", "Si", "Si", "Si", "Si", "Ni", "Ni", "Ni", "Ni", "Ni", "Ni", "Ni", "Ni", "Ni", "Ni", "Si", "Si", "Si", "Si", "Si", "Si", "Si", "Si", "Si", "Si", "Si", "Si", "Si", "Si", "Si", "Si", "Si", "Si", "Si", "Si", "Ni", "Ni", "Ni", "Ni", "Ni", "Ni", "Ni", "Ni", "Ni", "Ni", "Si", "Si", "Si", "Si", "Si", "Si", "Si", "Si", "Si", "Si", "Si", "Si", "Si", "Si", "Si", "Si", "Si", "Si", "Si", "Si", "Ni", "Ni", "Ni", "Ni", "Ni", "Ni", "Ni", "Ni", "Ni", "Ni", "Si", "Si", "Si", "Si", "Si", "Si", "Si", "Si", "Si", "Si", "Si", "Si", "Si", "Si", "Si", "Si", "Si", "Si", "Si", "Si", "Ni", "Ni", "Ni", "Ni", "Ni", "Ni", "Ni", "Ni", "Ni", "Ni", "Si", "Si", "Si", "Si", "Si", "Si", "Si", "Si", "Si", "Si", "Si", "Si", "Si", "Si", "Si", "Si", "Si", "Si", "Si", "Si", "Ni", "Ni", "Ni", "Ni", "Ni", "Ni", "Ni", "Ni", "Ni", "Ni"], "positions_A": [[-34.636, 2.276, 17.786], [-32.583, 3.653, 19.234], [-36.711, 5.71, 17.33], [-34.77, 7.093, 18.96], [-30.515, 2.362, 17.679], [-28.39, 3.654, 19.104], [-32.741, 5.869, 17.365], [-30.781, 7.133, 19.092], [-34.486, 9.56, 17.42], [-32.476, 10.561, 19.288], [-26.282, 2.407, 17.494], [-24.185, 3.492, 19.138], [-28.69, 5.999, 17.448], [-26.705, 7.217, 19.171], [-30.503, 9.516, 17.47], [-28.423, 10.623, 19.166], [-22.111, 2.43, 17.37], [-20.133, 3.433, 19.211], [-24.473, 6.005, 17.79], [-22.511, 7.228, 19.496], [-26.526, 9.411, 17.304], [-24.376, 10.543, 18.876], [-18.12, 2.546, 17.327], [-16.133, 3.381, 19.293], [-20.495, 5.939, 17.859], [-18.367, 7.136, 19.345], [-22.42, 9.143, 17.29], [-20.424, 10.603, 18.772], [-1.053, 5.155, 14.723], [0.032, -0.114, 14.753], [-4.715, 4.456, 14.717], [-3.639, -0.815, 14.825], [-8.356, 3.788, 14.703], [-7.234, -1.511, 14.745], [-11.987, 3.104, 14.718], [-10.918, -2.215, 14.714], [-15.66, 2.362, 14.718], [-14.606, -2.904, 14.699], [-15.138, -0.061, 14.698], [-16.195, 5.228, 14.806], [-0.498, 2.755, 14.675], [-1.552, 8.026, 14.705], [-4.21, 2.024, 14.708], [-5.251, 7.329, 14.698], [-7.858, 1.341, 14.744], [-8.918, 6.616, 14.733], [-11.478, 0.657, 14.733], [-12.545, 5.912, 14.798], [-2.07, 0.976, 14.723], [-3.141, 6.243, 14.744], [-5.736, 0.26, 14.628], [-6.791, 5.543, 14.696], [-9.378, -0.439, 14.691], [-10.442, 4.856, 14.649], [-13.036, -1.128, 14.735], [-14.11, 4.153, 14.677], [-16.718, -1.841, 14.748], [-17.772, 3.418, 14.741], [-18.012, 4.759, 12.832], [-16.995, -0.529, 12.832], [-3.358, 7.579, 12.832], [-2.341, 2.291, 12.832], [-7.022, 6.874, 12.832], [-6.004, 1.586, 12.832], [-10.685, 6.169, 12.832], [-9.668, 0.881, 12.832], [-14.349, 5.464, 12.832], [-13.331, 0.176, 12.832], [-13.84, 2.82, 12.832], [-14.858, 8.108, 12.832], [-17.504, 2.115, 12.832], [-18.521, 7.403, 12.832], [-2.849, 4.935, 12.832], [-3.867, 10.223, 12.832], [-6.513, 4.23, 12.832], [-7.531, 9.518, 12.832], [-10.177, 3.525, 12.832], [-11.194, 8.813, 12.832], [-0.763, 3.966, 12.702], [-1.781, 9.254, 12.702], [-4.427, 3.261, 12.702], [-5.444, 8.549, 12.702], [-8.09, 2.556, 12.702], [-9.108, 7.844, 12.702], [-11.754, 1.851, 12.702], [-12.772, 7.139, 12.702], [-15.418, 1.146, 12.702], [-16.435, 6.434, 12.702], [-16.69, 7.756, 10.862], [-15.672, 2.468, 10.862], [-2.035, 10.576, 10.862], [-1.018, 5.288, 10.862], [-5.699, 9.871, 10.862], [-4.681, 4.583, 10.862], [-9.362, 9.166, 10.862], [-8.345, 3.878, 10.862], [-13.026, 8.461, 10.862], [-12.008, 3.173, 10.862], [-12.517, 5.817, 10.862], [-11.5, 0.529, 10.862], [-16.181, 5.112, 10.862], [-15.163, -0.176, 10.862], [-1.526, 7.932, 10.862], [-0.509, 2.644, 10.862], [-5.19, 7.227, 10.862], [-4.172, 1.939, 10.862], [-8.854, 6.522, 10.862], [-7.836, 1.234, 10.862], [-17.758, 3.437, 10.887], [-16.74, -1.851, 10.887], [-3.104, 6.257, 10.887], [-2.086, 0.969, 10.887], [-6.767, 5.552, 10.887], [-5.75, 0.264, 10.887], [-10.431, 4.847, 10.887], [-9.413, -0.441, 10.887], [-14.094, 4.142, 10.887], [-13.077, -1.146, 10.887], [-13.331, 0.176, 8.932], [-14.349, 5.464, 8.932], [-16.995, -0.529, 8.932], [-18.012, 4.759, 8.932], [-2.341, 2.291, 8.932], [-3.358, 7.579, 8.932], [-6.004, 1.586, 8.932], [-7.022, 6.874, 8.932], [-9.668, 0.881, 8.932], [-10.685, 6.169, 8.932], [-11.194, 8.813, 8.932], [-10.177, 3.525, 8.932], [-14.858, 8.108, 8.932], [-13.84, 2.82, 8.932], [-18.521, 7.403, 8.932], [-17.504, 2.115, 8.932], [-3.867, 10.223, 8.932], [-2.849, 4.935, 8.932], [-7.531, 9.518, 8.932], [-6.513, 4.23, 8.932], [-16.435, 6.434, 9.022], [-15.418, 1.146, 9.022], [-1.781, 9.254, 9.022], [-0.763, 3.966, 9.022], [-5.444, 8.549, 9.022], [-4.427, 3.261, 9.022], [-9.108, 7.844, 9.022], [-8.09, 2.556, 9.022], [-12.772, 7.139, 9.022], [-11.754, 1.851, 9.022], [-12.008, 3.173, 7.0], [-13.026, 8.461, 7.0], [-15.672, 2.468, 7.0], [-16.69, 7.756, 7.0], [-1.018, 5.288, 7.0], [-2.035, 10.576, 7.0], [-4.681, 4.583, 7.0], [-5.699, 9.871, 7.0], [-8.345, 3.878, 7.0], [-9.362, 9.166, 7.0], [-7.836, 1.234, 7.0], [-8.854, 6.522, 7.0], [-11.5, 0.529, 7.0], [-12.517, 5.817, 7.0], [-15.163, -0.176, 7.0], [-16.181, 5.112, 7.0], [-18.827, -0.881, 7.0], [-19.844, 4.407, 7.0], [-4.172, 1.939, 7.0], [-5.19, 7.227, 7.0], [-13.077, -1.146, 7.13], [-14.094, 4.142, 7.13], [-16.74, -1.851, 7.13], [-17.758, 3.437, 7.13], [-2.086, 0.969, 7.13], [-3.104, 6.257, 7.13], [-5.75, 0.264, 7.13], [-6.767, 5.552, 7.13], [-9.413, -0.441, 7.13], [-10.431, 4.847, 7.13]]}, "structure_after_dft": {"cell_A": [[-2.035, 10.576, 0.0], [-18.318, -3.525, 0.0], [0.0, 0.0, 26.496]], "symbols": ["Sb", "Sb", "Sb", "Sb", "Sb", "Sb", "Sb", "Sb", "Sb", "Sb", "Sb", "Sb", "Sb", "Sb", "Sb", "Sb", "Sb", "Sb", "Sb", "Sb", "Sb", "Sb", "Sb", "Sb", "Sb", "Sb", "Sb", "Sb", "Si", "Si", "Si", "Si", "Si", "Si", "Si", "Si", "Si", "Si", "Si", "Si", "Si", "Si", "Si", "Si", "Si", "Si", "Si", "Si", "Ni", "Ni", "Ni", "Ni", "Ni", "Ni", "Ni", "Ni", "Ni", "Ni", "Si", "Si", "Si", "Si", "Si", "Si", "Si", "Si", "Si", "Si", "Si", "Si", "Si", "Si", "Si", "Si", "Si", "Si", "Si", "Si", "Ni", "Ni", "Ni", "Ni", "Ni", "Ni", "Ni", "Ni", "Ni", "Ni", "Si", "Si", "Si", "Si", "Si", "Si", "Si", "Si", "Si", "Si", "Si", "Si", "Si", "Si", "Si", "Si", "Si", "Si", "Si", "Si", "Ni", "Ni", "Ni", "Ni", "Ni", "Ni", "Ni", "Ni", "Ni", "Ni", "Si", "Si", "Si", "Si", "Si", "Si", "Si", "Si", "Si", "Si", "Si", "Si", "Si", "Si", "Si", "Si", "Si", "Si", "Si", "Si", "Ni", "Ni", "Ni", "Ni", "Ni", "Ni", "Ni", "Ni", "Ni", "Ni", "Si", "Si", "Si", "Si", "Si", "Si", "Si", "Si", "Si", "Si", "Si", "Si", "Si", "Si", "Si", "Si", "Si", "Si", "Si", "Si", "Ni", "Ni", "Ni", "Ni", "Ni", "Ni", "Ni", "Ni", "Ni", "Ni"], "positions_A": [[-34.821, 2.524, 17.833], [-32.615, 3.795, 19.115], [-36.776, 5.824, 17.291], [-34.825, 7.366, 18.69], [-30.561, 2.471, 17.547], [-28.356, 3.783, 18.788], [-32.813, 5.987, 17.268], [-30.825, 7.203, 18.941], [-34.536, 9.852, 17.195], [-32.491, 10.644, 19.075], [-26.208, 2.471, 17.292], [-24.194, 3.63, 18.962], [-28.799, 6.113, 17.213], [-26.774, 7.314, 18.884], [-30.482, 9.602, 17.338], [-28.468, 10.772, 19.064], [-22.079, 2.576, 17.3], [-20.123, 3.615, 19.093], [-24.442, 6.141, 17.65], [-22.563, 7.376, 19.448], [-26.536, 9.657, 17.227], [-24.36, 10.699, 18.796], [-18.124, 2.692, 17.248], [-16.153, 3.549, 19.155], [-20.431, 6.199, 17.932], [-18.393, 7.443, 19.506], [-22.461, 9.248, 17.211], [-20.481, 10.761, 18.646], [-1.06, 5.164, 14.72], [0.025, -0.109, 14.765], [-4.711, 4.474, 14.707], [-3.621, -0.788, 14.789], [-8.351, 3.794, 14.703], [-7.207, -1.496, 14.723], [-11.979, 3.097, 14.721], [-10.922, -2.203, 14.721], [-15.698, 2.347, 14.708], [-14.614, -2.91, 14.718], [-15.136, -0.064, 14.712], [-16.192, 5.213, 14.765], [-0.482, 2.762, 14.695], [-1.56, 8.027, 14.734], [-4.204, 2.02, 14.722], [-5.255, 7.329, 14.713], [-7.827, 1.326, 14.722], [-8.942, 6.606, 14.707], [-11.467, 0.644, 14.731], [-12.541, 5.888, 14.771], [-2.063, 1.0, 14.741], [-3.143, 6.245, 14.74], [-5.725, 0.265, 14.634], [-6.802, 5.558, 14.719], [-9.368, -0.441, 14.708], [-10.441, 4.847, 14.656], [-13.041, -1.128, 14.729], [-14.107, 4.119, 14.731], [-16.72, -1.835, 14.756], [-17.778, 3.419, 14.743], [-18.012, 4.759, 12.836], [-16.995, -0.529, 12.836], [-3.358, 7.579, 12.836], [-2.341, 2.291, 12.836], [-7.022, 6.874, 12.836], [-6.004, 1.586, 12.836], [-10.685, 6.169, 12.836], [-9.668, 0.881, 12.836], [-14.349, 5.464, 12.836], [-13.331, 0.176, 12.836], [-13.84, 2.82, 12.836], [-14.858, 8.108, 12.836], [-17.504, 2.115, 12.836], [-18.521, 7.403, 12.836], [-2.849, 4.935, 12.836], [-3.867, 10.223, 12.836], [-6.513, 4.23, 12.836], [-7.531, 9.518, 12.836], [-10.177, 3.525, 12.836], [-11.194, 8.813, 12.836], [-0.763, 3.966, 12.728], [-1.781, 9.254, 12.728], [-4.427, 3.261, 12.728], [-5.444, 8.549, 12.728], [-8.09, 2.556, 12.728], [-9.108, 7.844, 12.728], [-11.754, 1.851, 12.728], [-12.772, 7.139, 12.728], [-15.418, 1.146, 12.728], [-16.435, 6.434, 12.728], [-16.69, 7.756, 10.886], [-15.672, 2.468, 10.886], [-2.035, 10.576, 10.886], [-1.018, 5.288, 10.886], [-5.699, 9.871, 10.886], [-4.681, 4.583, 10.886], [-9.362, 9.166, 10.886], [-8.345, 3.878, 10.886], [-13.026, 8.461, 10.886], [-12.008, 3.173, 10.886], [-12.517, 5.817, 10.886], [-11.5, 0.529, 10.886], [-16.181, 5.112, 10.886], [-15.163, -0.176, 10.886], [-1.526, 7.932, 10.886], [-0.509, 2.644, 10.886], [-5.19, 7.227, 10.886], [-4.172, 1.939, 10.886], [-8.854, 6.522, 10.886], [-7.836, 1.234, 10.886], [-17.758, 3.437, 10.898], [-16.74, -1.851, 10.898], [-3.104, 6.257, 10.898], [-2.086, 0.969, 10.898], [-6.767, 5.552, 10.898], [-5.75, 0.264, 10.898], [-10.431, 4.847, 10.898], [-9.413, -0.441, 10.898], [-14.094, 4.142, 10.898], [-13.077, -1.146, 10.898], [-13.331, 0.176, 8.956], [-14.349, 5.464, 8.956], [-16.995, -0.529, 8.956], [-18.012, 4.759, 8.956], [-2.341, 2.291, 8.956], [-3.358, 7.579, 8.956], [-6.004, 1.586, 8.956], [-7.022, 6.874, 8.956], [-9.668, 0.881, 8.956], [-10.685, 6.169, 8.956], [-11.194, 8.813, 8.956], [-10.177, 3.525, 8.956], [-14.858, 8.108, 8.956], [-13.84, 2.82, 8.956], [-18.521, 7.403, 8.956], [-17.504, 2.115, 8.956], [-3.867, 10.223, 8.956], [-2.849, 4.935, 8.956], [-7.531, 9.518, 8.956], [-6.513, 4.23, 8.956], [-16.435, 6.434, 9.042], [-15.418, 1.146, 9.042], [-1.781, 9.254, 9.042], [-0.763, 3.966, 9.042], [-5.444, 8.549, 9.042], [-4.427, 3.261, 9.042], [-9.108, 7.844, 9.042], [-8.09, 2.556, 9.042], [-12.772, 7.139, 9.042], [-11.754, 1.851, 9.042], [-12.008, 3.173, 7.067], [-13.026, 8.461, 7.067], [-15.672, 2.468, 7.067], [-16.69, 7.756, 7.067], [-1.018, 5.288, 7.067], [-2.035, 10.576, 7.067], [-4.681, 4.583, 7.067], [-5.699, 9.871, 7.067], [-8.345, 3.878, 7.067], [-9.362, 9.166, 7.067], [-7.836, 1.234, 7.067], [-8.854, 6.522, 7.067], [-11.5, 0.529, 7.067], [-12.517, 5.817, 7.067], [-15.163, -0.176, 7.067], [-16.181, 5.112, 7.067], [-18.827, -0.881, 7.067], [-19.844, 4.407, 7.067], [-4.172, 1.939, 7.067], [-5.19, 7.227, 7.067], [-13.077, -1.146, 7.148], [-14.094, 4.142, 7.148], [-16.74, -1.851, 7.148], [-17.758, 3.437, 7.148], [-2.086, 0.969, 7.148], [-3.104, 6.257, 7.148], [-5.75, 0.264, 7.148], [-6.767, 5.552, 7.148], [-9.413, -0.441, 7.148], [-10.431, 4.847, 7.148]]}}, {"contact_thickness": "6 planes", "contact_strains": [0.0018, -0.0185], "area_A2": 200.9, "weight": 0.5, "values": {"electron_barrier_eV": 0.707, "hole_barrier_eV": 0.762, "work_function_of_slab_underside_eV": 4.792, "vacuum_level_change_on_adding_sheet_eV": -0.586, "rigid_work_of_separation_J_per_m2": 0.577, "spacing_between_outer_planes_A": 2.726}, "largest_force_eV_per_A": 0.017, "structure_from_learned_potential": {"cell_A": [[-2.035, 10.576, 0.0], [-18.318, -3.525, 0.0], [0.0, 0.0, 28.409]], "symbols": ["Sb", "Sb", "Sb", "Sb", "Sb", "Sb", "Sb", "Sb", "Sb", "Sb", "Sb", "Sb", "Sb", "Sb", "Sb", "Sb", "Sb", "Sb", "Sb", "Sb", "Sb", "Sb", "Sb", "Sb", "Sb", "Sb", "Sb", "Sb", "Si", "Si", "Si", "Si", "Si", "Si", "Si", "Si", "Si", "Si", "Si", "Si", "Si", "Si", "Si", "Si", "Si", "Si", "Si", "Si", "Ni", "Ni", "Ni", "Ni", "Ni", "Ni", "Ni", "Ni", "Ni", "Ni", "Si", "Si", "Si", "Si", "Si", "Si", "Si", "Si", "Si", "Si", "Si", "Si", "Si", "Si", "Si", "Si", "Si", "Si", "Si", "Si", "Ni", "Ni", "Ni", "Ni", "Ni", "Ni", "Ni", "Ni", "Ni", "Ni", "Si", "Si", "Si", "Si", "Si", "Si", "Si", "Si", "Si", "Si", "Si", "Si", "Si", "Si", "Si", "Si", "Si", "Si", "Si", "Si", "Ni", "Ni", "Ni", "Ni", "Ni", "Ni", "Ni", "Ni", "Ni", "Ni", "Si", "Si", "Si", "Si", "Si", "Si", "Si", "Si", "Si", "Si", "Si", "Si", "Si", "Si", "Si", "Si", "Si", "Si", "Si", "Si", "Ni", "Ni", "Ni", "Ni", "Ni", "Ni", "Ni", "Ni", "Ni", "Ni", "Si", "Si", "Si", "Si", "Si", "Si", "Si", "Si", "Si", "Si", "Si", "Si", "Si", "Si", "Si", "Si", "Si", "Si", "Si", "Si", "Ni", "Ni", "Ni", "Ni", "Ni", "Ni", "Ni", "Ni", "Ni", "Ni", "Si", "Si", "Si", "Si", "Si", "Si", "Si", "Si", "Si", "Si", "Si", "Si", "Si", "Si", "Si", "Si", "Si", "Si", "Si", "Si", "Ni", "Ni", "Ni", "Ni", "Ni", "Ni", "Ni", "Ni", "Ni", "Ni"], "positions_A": [[-34.143, 5.671, 19.286], [-32.176, 6.679, 21.131], [-36.532, 9.254, 19.67], [-34.581, 10.458, 21.409], [-30.147, 5.804, 19.256], [-28.201, 6.652, 21.251], [-32.539, 9.191, 19.794], [-30.436, 10.411, 21.303], [-34.474, 12.372, 19.212], [-32.468, 13.846, 20.665], [-26.195, 5.816, 19.366], [-24.186, 6.78, 21.242], [-28.394, 9.072, 19.745], [-26.327, 10.447, 21.177], [-30.446, 12.458, 19.234], [-28.516, 13.885, 20.837], [-22.215, 5.74, 19.423], [-20.12, 6.836, 21.099], [-24.282, 9.136, 19.605], [-22.142, 10.459, 20.968], [-26.485, 12.64, 19.278], [-24.524, 13.903, 21.002], [-18.228, 5.639, 19.237], [-16.066, 6.741, 20.802], [-20.032, 9.171, 19.392], [-17.929, 10.266, 21.018], [-22.476, 12.79, 19.292], [-20.47, 13.967, 21.029], [-0.924, 5.18, 16.614], [-0.007, -0.094, 16.586], [-4.615, 4.474, 16.59], [-3.641, -0.785, 16.602], [-8.297, 3.784, 16.582], [-7.32, -1.526, 16.593], [-11.977, 3.054, 16.636], [-11.022, -2.248, 16.599], [-15.642, 2.359, 16.696], [-14.682, -2.948, 16.595], [-15.226, -0.066, 16.581], [-16.223, 5.201, 16.593], [-0.572, 2.741, 16.612], [-1.544, 8.049, 16.618], [-4.198, 2.037, 16.686], [-5.17, 7.357, 16.607], [-7.853, 1.353, 16.664], [-8.83, 6.641, 16.576], [-11.529, 0.632, 16.586], [-12.51, 5.933, 16.555], [-2.098, 0.978, 16.551], [-3.066, 6.257, 16.611], [-5.766, 0.269, 16.588], [-6.725, 5.567, 16.64], [-9.429, -0.46, 16.645], [-10.408, 4.857, 16.649], [-13.116, -1.158, 16.646], [-14.079, 4.152, 16.617], [-16.763, -1.858, 16.592], [-17.747, 3.434, 16.529], [-18.012, 4.759, 14.738], [-16.995, -0.529, 14.738], [-3.358, 7.579, 14.738], [-2.341, 2.291, 14.738], [-7.022, 6.874, 14.738], [-6.004, 1.586, 14.738], [-10.685, 6.169, 14.738], [-9.668, 0.881, 14.738], [-14.349, 5.464, 14.738], [-13.331, 0.176, 14.738], [-13.84, 2.82, 14.738], [-14.858, 8.108, 14.738], [-17.504, 2.115, 14.738], [-18.521, 7.403, 14.738], [-2.849, 4.935, 14.738], [-3.867, 10.223, 14.738], [-6.513, 4.23, 14.738], [-7.531, 9.518, 14.738], [-10.177, 3.525, 14.738], [-11.194, 8.813, 14.738], [-0.763, 3.966, 14.565], [-1.781, 9.254, 14.565], [-4.427, 3.261, 14.565], [-5.444, 8.549, 14.565], [-8.09, 2.556, 14.565], [-9.108, 7.844, 14.565], [-11.754, 1.851, 14.565], [-12.772, 7.139, 14.565], [-15.418, 1.146, 14.565], [-16.435, 6.434, 14.565], [-16.69, 7.756, 12.737], [-15.672, 2.468, 12.737], [-2.035, 10.576, 12.737], [-1.018, 5.288, 12.737], [-5.699, 9.871, 12.737], [-4.681, 4.583, 12.737], [-9.362, 9.166, 12.737], [-8.345, 3.878, 12.737], [-13.026, 8.461, 12.737], [-12.008, 3.173, 12.737], [-12.517, 5.817, 12.737], [-11.5, 0.529, 12.737], [-16.181, 5.112, 12.737], [-15.163, -0.176, 12.737], [-1.526, 7.932, 12.737], [-0.509, 2.644, 12.737], [-5.19, 7.227, 12.737], [-4.172, 1.939, 12.737], [-8.854, 6.522, 12.737], [-7.836, 1.234, 12.737], [-17.758, 3.437, 12.803], [-16.74, -1.851, 12.803], [-3.104, 6.257, 12.803], [-2.086, 0.969, 12.803], [-6.767, 5.552, 12.803], [-5.75, 0.264, 12.803], [-10.431, 4.847, 12.803], [-9.413, -0.441, 12.803], [-14.094, 4.142, 12.803], [-13.077, -1.146, 12.803], [-13.331, 0.176, 10.878], [-14.349, 5.464, 10.878], [-16.995, -0.529, 10.878], [-18.012, 4.759, 10.878], [-2.341, 2.291, 10.878], [-3.358, 7.579, 10.878], [-6.004, 1.586, 10.878], [-7.022, 6.874, 10.878], [-9.668, 0.881, 10.878], [-10.685, 6.169, 10.878], [-11.194, 8.813, 10.878], [-10.177, 3.525, 10.878], [-14.858, 8.108, 10.878], [-13.84, 2.82, 10.878], [-18.521, 7.403, 10.878], [-17.504, 2.115, 10.878], [-3.867, 10.223, 10.878], [-2.849, 4.935, 10.878], [-7.531, 9.518, 10.878], [-6.513, 4.23, 10.878], [-16.435, 6.434, 10.831], [-15.418, 1.146, 10.831], [-1.781, 9.254, 10.831], [-0.763, 3.966, 10.831], [-5.444, 8.549, 10.831], [-4.427, 3.261, 10.831], [-9.108, 7.844, 10.831], [-8.09, 2.556, 10.831], [-12.772, 7.139, 10.831], [-11.754, 1.851, 10.831], [-12.008, 3.173, 8.901], [-13.026, 8.461, 8.901], [-15.672, 2.468, 8.901], [-16.69, 7.756, 8.901], [-1.018, 5.288, 8.901], [-2.035, 10.576, 8.901], [-4.681, 4.583, 8.901], [-5.699, 9.871, 8.901], [-8.345, 3.878, 8.901], [-9.362, 9.166, 8.901], [-7.836, 1.234, 8.901], [-8.854, 6.522, 8.901], [-11.5, 0.529, 8.901], [-12.517, 5.817, 8.901], [-15.163, -0.176, 8.901], [-16.181, 5.112, 8.901], [-18.827, -0.881, 8.901], [-19.844, 4.407, 8.901], [-4.172, 1.939, 8.901], [-5.19, 7.227, 8.901], [-13.077, -1.146, 9.047], [-14.094, 4.142, 9.047], [-16.74, -1.851, 9.047], [-17.758, 3.437, 9.047], [-2.086, 0.969, 9.047], [-3.104, 6.257, 9.047], [-5.75, 0.264, 9.047], [-6.767, 5.552, 9.047], [-9.413, -0.441, 9.047], [-10.431, 4.847, 9.047], [-10.685, 6.169, 7.0], [-9.668, 0.881, 7.0], [-14.349, 5.464, 7.0], [-13.331, 0.176, 7.0], [-18.012, 4.759, 7.0], [-16.995, -0.529, 7.0], [-3.358, 7.579, 7.0], [-2.341, 2.291, 7.0], [-7.022, 6.874, 7.0], [-6.004, 1.586, 7.0], [-6.513, 4.23, 7.0], [-7.531, 9.518, 7.0], [-10.177, 3.525, 7.0], [-11.194, 8.813, 7.0], [-13.84, 2.82, 7.0], [-14.858, 8.108, 7.0], [-17.504, 2.115, 7.0], [-18.521, 7.403, 7.0], [-2.849, 4.935, 7.0], [-3.867, 10.223, 7.0], [-11.754, 1.851, 7.103], [-12.772, 7.139, 7.103], [-15.418, 1.146, 7.103], [-16.435, 6.434, 7.103], [-0.763, 3.966, 7.103], [-1.781, 9.254, 7.103], [-4.427, 3.261, 7.103], [-5.444, 8.549, 7.103], [-8.09, 2.556, 7.103], [-9.108, 7.844, 7.103]]}, "structure_after_dft": {"cell_A": [[-2.035, 10.576, 0.0], [-18.318, -3.525, 0.0], [0.0, 0.0, 28.409]], "symbols": ["Sb", "Sb", "Sb", "Sb", "Sb", "Sb", "Sb", "Sb", "Sb", "Sb", "Sb", "Sb", "Sb", "Sb", "Sb", "Sb", "Sb", "Sb", "Sb", "Sb", "Sb", "Sb", "Sb", "Sb", "Sb", "Sb", "Sb", "Sb", "Si", "Si", "Si", "Si", "Si", "Si", "Si", "Si", "Si", "Si", "Si", "Si", "Si", "Si", "Si", "Si", "Si", "Si", "Si", "Si", "Ni", "Ni", "Ni", "Ni", "Ni", "Ni", "Ni", "Ni", "Ni", "Ni", "Si", "Si", "Si", "Si", "Si", "Si", "Si", "Si", "Si", "Si", "Si", "Si", "Si", "Si", "Si", "Si", "Si", "Si", "Si", "Si", "Ni", "Ni", "Ni", "Ni", "Ni", "Ni", "Ni", "Ni", "Ni", "Ni", "Si", "Si", "Si", "Si", "Si", "Si", "Si", "Si", "Si", "Si", "Si", "Si", "Si", "Si", "Si", "Si", "Si", "Si", "Si", "Si", "Ni", "Ni", "Ni", "Ni", "Ni", "Ni", "Ni", "Ni", "Ni", "Ni", "Si", "Si", "Si", "Si", "Si", "Si", "Si", "Si", "Si", "Si", "Si", "Si", "Si", "Si", "Si", "Si", "Si", "Si", "Si", "Si", "Ni", "Ni", "Ni", "Ni", "Ni", "Ni", "Ni", "Ni", "Ni", "Ni", "Si", "Si", "Si", "Si", "Si", "Si", "Si", "Si", "Si", "Si", "Si", "Si", "Si", "Si", "Si", "Si", "Si", "Si", "Si", "Si", "Ni", "Ni", "Ni", "Ni", "Ni", "Ni", "Ni", "Ni", "Ni", "Ni", "Si", "Si", "Si", "Si", "Si", "Si", "Si", "Si", "Si", "Si", "Si", "Si", "Si", "Si", "Si", "Si", "Si", "Si", "Si", "Si", "Ni", "Ni", "Ni", "Ni", "Ni", "Ni", "Ni", "Ni", "Ni", "Ni"], "positions_A": [[-34.034, 5.746, 19.236], [-32.099, 6.765, 21.067], [-36.385, 9.292, 19.584], [-34.524, 10.524, 21.402], [-30.096, 5.904, 19.198], [-28.14, 6.755, 21.118], [-32.411, 9.335, 19.872], [-30.387, 10.594, 21.447], [-34.46, 12.378, 19.155], [-32.49, 13.942, 20.539], [-26.168, 6.013, 19.166], [-24.132, 6.769, 21.066], [-28.448, 9.258, 19.794], [-26.271, 10.524, 21.131], [-30.468, 12.488, 19.221], [-28.529, 14.07, 20.599], [-22.142, 5.741, 19.296], [-20.096, 6.894, 20.978], [-24.256, 9.166, 19.528], [-21.989, 10.454, 20.687], [-26.495, 12.678, 19.224], [-24.5, 13.906, 20.882], [-18.187, 5.758, 19.131], [-16.017, 6.807, 20.693], [-19.82, 9.158, 19.212], [-17.826, 10.306, 20.911], [-22.501, 12.799, 19.134], [-20.431, 13.969, 20.768], [-0.913, 5.197, 16.586], [-0.006, -0.09, 16.58], [-4.619, 4.475, 16.583], [-3.637, -0.782, 16.598], [-8.303, 3.778, 16.597], [-7.349, -1.53, 16.579], [-11.977, 3.066, 16.639], [-11.022, -2.239, 16.589], [-15.632, 2.383, 16.668], [-14.678, -2.932, 16.59], [-15.222, -0.066, 16.583], [-16.208, 5.194, 16.597], [-0.594, 2.739, 16.577], [-1.525, 8.022, 16.596], [-4.206, 2.025, 16.664], [-5.165, 7.343, 16.61], [-7.863, 1.339, 16.641], [-8.828, 6.638, 16.59], [-11.538, 0.632, 16.607], [-12.493, 5.938, 16.57], [-2.1, 0.972, 16.567], [-3.061, 6.246, 16.628], [-5.773, 0.239, 16.652], [-6.727, 5.566, 16.653], [-9.444, -0.464, 16.666], [-10.404, 4.869, 16.671], [-13.117, -1.158, 16.664], [-14.066, 4.177, 16.659], [-16.779, -1.84, 16.644], [-17.733, 3.436, 16.548], [-18.012, 4.759, 14.751], [-16.995, -0.529, 14.751], [-3.358, 7.579, 14.751], [-2.341, 2.291, 14.751], [-7.022, 6.874, 14.751], [-6.004, 1.586, 14.751], [-10.685, 6.169, 14.751], [-9.668, 0.881, 14.751], [-14.349, 5.464, 14.751], [-13.331, 0.176, 14.751], [-13.84, 2.82, 14.751], [-14.858, 8.108, 14.751], [-17.504, 2.115, 14.751], [-18.521, 7.403, 14.751], [-2.849, 4.935, 14.751], [-3.867, 10.223, 14.751], [-6.513, 4.23, 14.751], [-7.531, 9.518, 14.751], [-10.177, 3.525, 14.751], [-11.194, 8.813, 14.751], [-0.763, 3.966, 14.566], [-1.781, 9.254, 14.566], [-4.427, 3.261, 14.566], [-5.444, 8.549, 14.566], [-8.09, 2.556, 14.566], [-9.108, 7.844, 14.566], [-11.754, 1.851, 14.566], [-12.772, 7.139, 14.566], [-15.418, 1.146, 14.566], [-16.435, 6.434, 14.566], [-16.69, 7.756, 12.742], [-15.672, 2.468, 12.742], [-2.035, 10.576, 12.742], [-1.018, 5.288, 12.742], [-5.699, 9.871, 12.742], [-4.681, 4.583, 12.742], [-9.362, 9.166, 12.742], [-8.345, 3.878, 12.742], [-13.026, 8.461, 12.742], [-12.008, 3.173, 12.742], [-12.517, 5.817, 12.742], [-11.5, 0.529, 12.742], [-16.181, 5.112, 12.742], [-15.163, -0.176, 12.742], [-1.526, 7.932, 12.742], [-0.509, 2.644, 12.742], [-5.19, 7.227, 12.742], [-4.172, 1.939, 12.742], [-8.854, 6.522, 12.742], [-7.836, 1.234, 12.742], [-17.758, 3.437, 12.826], [-16.74, -1.851, 12.826], [-3.104, 6.257, 12.826], [-2.086, 0.969, 12.826], [-6.767, 5.552, 12.826], [-5.75, 0.264, 12.826], [-10.431, 4.847, 12.826], [-9.413, -0.441, 12.826], [-14.094, 4.142, 12.826], [-13.077, -1.146, 12.826], [-13.331, 0.176, 10.897], [-14.349, 5.464, 10.897], [-16.995, -0.529, 10.897], [-18.012, 4.759, 10.897], [-2.341, 2.291, 10.897], [-3.358, 7.579, 10.897], [-6.004, 1.586, 10.897], [-7.022, 6.874, 10.897], [-9.668, 0.881, 10.897], [-10.685, 6.169, 10.897], [-11.194, 8.813, 10.897], [-10.177, 3.525, 10.897], [-14.858, 8.108, 10.897], [-13.84, 2.82, 10.897], [-18.521, 7.403, 10.897], [-17.504, 2.115, 10.897], [-3.867, 10.223, 10.897], [-2.849, 4.935, 10.897], [-7.531, 9.518, 10.897], [-6.513, 4.23, 10.897], [-16.435, 6.434, 10.824], [-15.418, 1.146, 10.824], [-1.781, 9.254, 10.824], [-0.763, 3.966, 10.824], [-5.444, 8.549, 10.824], [-4.427, 3.261, 10.824], [-9.108, 7.844, 10.824], [-8.09, 2.556, 10.824], [-12.772, 7.139, 10.824], [-11.754, 1.851, 10.824], [-12.008, 3.173, 8.911], [-13.026, 8.461, 8.911], [-15.672, 2.468, 8.911], [-16.69, 7.756, 8.911], [-1.018, 5.288, 8.911], [-2.035, 10.576, 8.911], [-4.681, 4.583, 8.911], [-5.699, 9.871, 8.911], [-8.345, 3.878, 8.911], [-9.362, 9.166, 8.911], [-7.836, 1.234, 8.911], [-8.854, 6.522, 8.911], [-11.5, 0.529, 8.911], [-12.517, 5.817, 8.911], [-15.163, -0.176, 8.911], [-16.181, 5.112, 8.911], [-18.827, -0.881, 8.911], [-19.844, 4.407, 8.911], [-4.172, 1.939, 8.911], [-5.19, 7.227, 8.911], [-13.077, -1.146, 9.066], [-14.094, 4.142, 9.066], [-16.74, -1.851, 9.066], [-17.758, 3.437, 9.066], [-2.086, 0.969, 9.066], [-3.104, 6.257, 9.066], [-5.75, 0.264, 9.066], [-6.767, 5.552, 9.066], [-9.413, -0.441, 9.066], [-10.431, 4.847, 9.066], [-10.685, 6.169, 7.059], [-9.668, 0.881, 7.059], [-14.349, 5.464, 7.059], [-13.331, 0.176, 7.059], [-18.012, 4.759, 7.059], [-16.995, -0.529, 7.059], [-3.358, 7.579, 7.059], [-2.341, 2.291, 7.059], [-7.022, 6.874, 7.059], [-6.004, 1.586, 7.059], [-6.513, 4.23, 7.059], [-7.531, 9.518, 7.059], [-10.177, 3.525, 7.059], [-11.194, 8.813, 7.059], [-13.84, 2.82, 7.059], [-14.858, 8.108, 7.059], [-17.504, 2.115, 7.059], [-18.521, 7.403, 7.059], [-2.849, 4.935, 7.059], [-3.867, 10.223, 7.059], [-11.754, 1.851, 7.107], [-12.772, 7.139, 7.107], [-15.418, 1.146, 7.107], [-16.435, 6.434, 7.107], [-0.763, 3.966, 7.107], [-1.781, 9.254, 7.107], [-4.427, 3.261, 7.107], [-5.444, 8.549, 7.107], [-8.09, 2.556, 7.107], [-9.108, 7.844, 7.107]]}}], "notes_on_the_results": {"notes": ["in the first cell, the atoms of the sheet's lowest plane lie from 2.47 to 3.21 Å over the contact's top plane, and the barriers are means over places that differ by up to 0.34 eV", "in the second cell, the atoms of the sheet's lowest plane lie from 2.52 to 3.26 Å over the contact's top plane, and the barriers are means over places that differ by up to 0.34 eV", "some of the sheet's atoms lie about a bond's length from the contact's, so mixed states may lie in its gap"]}, "run_times": ["starting structure from the learned potential PET-MAD, 2 runs (178 to 208 atoms): 117 to 118 s each on 16 vCPUs (Intel Xeon).", "r²SCAN+rVV10 relaxation in our DFT code, 2 runs (178 to 208 atoms): 1,683 to 1,714 s each on 60 vCPUs (AMD EPYC).", "r²SCAN+rVV10 single point in our DFT code, 2 runs (178 to 208 atoms): 263 to 281 s each on 60 vCPUs (AMD EPYC).", "r²SCAN+rVV10 single points on the whole and its two parts in our DFT code, 2 runs (178 to 208 atoms): 384 to 452 s each on 60 vCPUs (AMD EPYC)."]}